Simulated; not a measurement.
{"material": "Cd(0001) on Sr-ended SrHfO₃(101) (orthorhombic perovskite structure)", "family": "metal films on oxides and halides", "design": {"metal": "Cd(0001)", "substrate": "SrHfO3(101):Sr"}, "interface": "Cd(0001) on Sr-ended SrHfO₃(101) (orthorhombic perovskite structure)", "metal_structure": "hcp", "model": "A clean film on a clean face, at 0 K. It is strained to a common cell with at least six of its atoms to a layer, and never to a smaller one or a multiple of that, even where the two lattices match, so it usually meets the face at many different sites. The work of adhesion is the work to part them, or twice the metal's surface energy if that is less. The contact angle follows from it by the Young–Dupré equation.", "method": "r²SCAN+rVV10 with PAW at 450 eV, in the DFT code. The learned potential PET-MAD searched for the face's reconstruction and the film's placing, and DFT relaxed the lowest that it found, with the ceramic's lower half held and the film's outer layers rigid. There is no dipole correction. Each material's crystal and surface energy, and an insulator's band edges, were calculated once beforehand, and aren't among this design's timed runs.", "check_against_measurements": {"summary": "The work of adhesion was compared with published wetting, mostly read at second hand (Harding 1970, Ogino 1973, Li 1992, Gladkikh 2015, and others). Nearly all is of liquid drops, whose works were divided by 0.78, the median ratio of the liquids' measured tensions to the calculated surface energies. On 46 pairs, changes were 0.73 J/m² off, against 0.84 for predicting none, but changes of substrate alone were no better than predicting none, and Fe, Co and Ni on silica came out about 1 J/m² too low. So the least change is supported only for a change of metal. A single contact angle, fitted to all pairs, does better, at 0.60. Pairs that reacted in the laboratory were left out, though some are allowed here, such as Ti on MgO. The angle was not scored, and the height and the barrier are unchecked. Three pairs that were found later, on Y₂O₃ and BaTiO₃, were missed by 0.4 to 0.6 J/m², and leave those figures nearly as they are. Only 16 of the listed crystals were compared, so the rest are unchecked, as are films of Sb, Bi and compounds.", "properties": {"work of adhesion": {"bar": "missed, with an error in a change of 0.73 J/m² where at most 0.45 was allowed, and 73% of signs right where 80% were needed", "least_change_taken_as_resolved": "0.8 J/m²"}}, "failed": {"a work of adhesion's change between two substrates": "an error in a change of 0.68 J/m², against a bar of 0.45 and 0.60 for predicting no change"}}, "warnings": ["This face's ending names its highest atoms, or an ionic crystal's highest cation, which needn't make up its whole outer plane."], "work_of_adhesion_J_per_m2": 0.69, "work_to_part_J_per_m2": 0.69, "work_to_part_before_sides_relax_J_per_m2": 0.98, "work_to_part_by_PET_MAD_J_per_m2": 0.44, "given_back_as_sides_relax_J_per_m2": {"film": 0.22, "ceramic": 0.07}, "contact_angle_degrees": 60, "metal_surface_energy_J_per_m2": 0.46, "ceramic_surface_energy_mean_of_both_faces_J_per_m2": 1.5, "first_layer_above_highest_ceramic_atom_angstrom": 2.86, "first_layer_to_nearest_ceramic_atom": {"Cd–O": {"least_angstrom": 2.32, "mean_angstrom": 3.4, "film_atoms": 17, "film_atoms_near_the_least": 6, "near_means_within_angstrom": 0.35}, "Cd–Hf": {"least_angstrom": 4.37, "mean_angstrom": 5.22, "film_atoms": 17, "film_atoms_near_the_least": 6, "near_means_within_angstrom": 0.35}, "Cd–Sr": {"least_angstrom": 3.39, "mean_angstrom": 3.54, "film_atoms": 17, "film_atoms_near_the_least": 15, "near_means_within_angstrom": 0.35}}, "in_the_top_angstrom_of_a_cell_of_the_bare_face": "4 O and 4 Sr", "area_angstrom2": 132.8, "film_principal_strains": [0.042, -0.0181], "angle_as_laid_between_film_shortest_in_plane_bond_and_face_shortest_repeat_degrees": 9.4, "k_mesh": [3, 2, 1], "electron_barrier_with_HSE06_edges_eV": 2.75, "ceramic_HSE06_gap_on_its_mesh_eV": 5.88, "barrier_range_over_the_middle_atoms_eV": 0.3, "barrier_definition": "The bulk's HSE06 conduction edge, lined up on the electrostatic potential at the slab's middle atoms, less the slab's r²SCAN+rVV10 Fermi level. The range is the span of those atoms' line-ups. That span is between single sites of a thin, relaxed slab, and isn't the mean's error. In 173 test designs the innermost atoms alone moved the mean by at most about 0.25 eV.", "bulk_HSE06_and_r2SCAN_edges_seconds_on_16_CPUs": 79, "crystals": ["SrHfO₃ is indexed in Pnma, with a = 5.781 Å, b = 8.139 Å, c = 5.754 Å, as DFT relaxed it. It started from the Materials Project's entry mp-3378, which PET-MAD relaxed first."], "structure_relaxed_by_PET_MAD": {"cell_angstrom": [[0.0, 8.139, 0.0], [-16.313, 0.0, 0.0], [0.0, 0.0, 33.028]], "elements": ["O", "O", "O", "O", "O", "O", "O", "O", "Hf", "Hf", "Hf", "Hf", "Hf", "Hf", "Hf", "Hf", "O", "O", "O", "O", "O", "O", "O", "O", "Sr", "Sr", "Sr", "Sr", "O", "O", "O", "O", "O", "O", "O", "O", "Sr", "Sr", "Sr", "Sr", "O", "O", "O", "O", "O", "O", "O", "O", "Hf", "Hf", "Hf", "Hf", "Hf", "Hf", "Hf", "Hf", "O", "O", "O", "O", "O", "O", "O", "O", "Sr", "Sr", "Sr", "Sr", "O", "O", "O", "O", "O", "O", "O", "O", "Sr", "Sr", "Sr", "Sr", "O", "O", "O", "O", "O", "O", "O", "O", "Hf", "Hf", "Hf", "Hf", "Hf", "Hf", "Hf", "Hf", "O", "O", "O", "O", "O", "O", "O", "O", "Sr", "Sr", "Sr", "Sr", "O", "O", "O", "O", "O", "O", "O", "O", "Sr", "Sr", "Sr", "Sr", "Cd", "Cd", "Cd", "Cd", "Cd", "Cd", "Cd", "Cd", "Cd", "Cd", "Cd", "Cd", "Cd", "Cd", "Cd", "Cd", "Cd", "Cd", "Cd", "Cd", "Cd", "Cd", "Cd", "Cd", "Cd", "Cd", "Cd", "Cd", "Cd", "Cd", "Cd", "Cd", "Cd", "Cd", "Cd", "Cd", "Cd", "Cd", "Cd", "Cd", "Cd", "Cd", "Cd", "Cd", "Cd", "Cd", "Cd", "Cd", "Cd", "Cd", "Cd", "Cd", "Cd", "Cd", "Cd", "Cd", "Cd", "Cd", "Cd", "Cd", "Cd", "Cd", "Cd", "Cd", "Cd", "Cd", "Cd", "Cd"], "positions_angstrom": [[-6.122, 2.038, 5.5], [-14.279, 2.038, 5.5], [-4.033, 4.129, 5.71], [-12.189, 4.129, 5.71], [-4.033, 8.087, 5.711], [-12.189, 8.087, 5.711], [-1.865, 6.107, 5.634], [-10.022, 6.107, 5.634], [-6.05, 0.064, 5.914], [-14.206, 0.064, 5.914], [-2.015, 8.111, 5.94], [-10.172, 8.111, 5.94], [-2.015, 4.103, 5.939], [-10.172, 4.103, 5.939], [-6.05, 4.012, 5.914], [-14.206, 4.012, 5.914], [-2.011, 2.037, 6.118], [-10.167, 2.037, 6.118], [-8.111, 0.047, 6.132], [-16.268, 0.047, 6.132], [-8.111, 4.029, 6.132], [-16.268, 4.029, 6.132], [-6.13, 6.108, 6.062], [-14.287, 6.108, 6.062], [-4.105, 6.106, 7.646], [-12.262, 6.106, 7.646], [-16.299, 6.106, 7.68], [-8.143, 6.106, 7.68], [-5.843, 3.756, 7.849], [-13.999, 3.756, 7.849], [-5.844, 0.319, 7.849], [-14.0, 0.319, 7.849], [-2.254, 7.852, 7.866], [-10.41, 7.852, 7.866], [-2.255, 4.36, 7.866], [-10.411, 4.36, 7.866], [-8.049, 2.038, 7.774], [-16.205, 2.038, 7.774], [-3.907, 2.037, 7.86], [-12.064, 2.037, 7.86], [-1.764, 2.035, 9.518], [-9.921, 2.035, 9.518], [-8.105, 4.385, 9.659], [-16.262, 4.385, 9.659], [-8.106, 7.824, 9.66], [-16.262, 7.824, 9.66], [-5.722, 6.105, 9.631], [-13.878, 6.105, 9.631], [-1.977, 0.008, 9.923], [-10.134, 0.008, 9.923], [-6.075, 0.005, 9.916], [-14.231, 0.005, 9.916], [-6.074, 4.066, 9.916], [-14.231, 4.066, 9.916], [-1.978, 4.063, 9.923], [-10.134, 4.063, 9.923], [-6.416, 2.035, 10.115], [-14.573, 2.035, 10.115], [-4.029, 0.302, 10.154], [-12.185, 0.302, 10.154], [-4.029, 3.768, 10.154], [-12.185, 3.768, 10.154], [-2.215, 6.104, 10.237], [-10.372, 6.104, 10.237], [-0.017, 6.109, 11.793], [-8.172, 6.108, 11.79], [-4.131, 6.1, 11.842], [-12.324, 6.097, 11.821], [-1.723, 3.788, 11.964], [-9.903, 3.721, 11.94], [-1.717, 0.314, 11.958], [-9.888, 0.312, 11.95], [-6.299, 7.839, 11.947], [-14.468, 7.826, 11.944], [-6.275, 4.388, 11.944], [-14.46, 4.381, 11.942], [-3.879, 2.04, 11.995], [-12.065, 2.031, 11.987], [-8.02, 2.025, 12.041], [-16.149, 2.042, 12.07], [-5.771, 2.038, 13.672], [-13.994, 2.028, 13.587], [-4.005, 4.401, 13.812], [-12.147, 4.413, 13.746], [-4.005, 7.806, 13.745], [-12.156, 7.774, 13.729], [-1.584, 6.124, 13.784], [-9.737, 6.085, 13.746], [-6.035, 8.137, 14.01], [-14.181, 8.137, 14.039], [-6.05, 4.081, 14.004], [-14.188, 4.063, 14.036], [-1.969, 0.036, 14.042], [-10.154, -0.022, 14.014], [-1.945, 4.08, 14.05], [-10.139, 4.051, 14.004], [-2.368, 2.057, 14.186], [-10.479, 2.012, 14.27], [-8.084, 0.295, 14.203], [-16.24, 0.313, 14.338], [-8.082, 3.722, 14.135], [-16.233, 3.736, 14.308], [-6.284, 6.107, 14.359], [-14.447, 6.099, 14.398], [-4.076, 6.129, 15.825], [-12.232, 6.043, 15.874], [-0.135, 6.186, 15.885], [-8.274, 6.104, 15.83], [-5.946, 3.741, 16.044], [-13.86, 3.686, 15.984], [-5.827, 0.339, 16.038], [-13.878, 0.356, 16.0], [-2.254, 7.868, 16.055], [-10.278, 7.766, 16.044], [-2.175, 4.45, 16.066], [-10.186, 4.336, 16.044], [-7.961, 2.027, 15.917], [-15.798, 2.048, 16.143], [-4.043, 2.096, 15.979], [-12.109, 2.017, 16.182], [-17.282, 10.307, 19.448], [-16.116, 7.607, 19.394], [-15.42, 12.921, 19.169], [-20.295, 10.611, 19.454], [-18.838, 7.913, 18.411], [-18.363, 12.759, 18.381], [-22.67, 11.98, 18.357], [-22.096, 8.431, 18.397], [-20.826, 14.026, 19.378], [-26.016, 12.409, 18.402], [-24.577, 9.775, 19.372], [-24.009, 14.469, 19.339], [-28.751, 12.816, 19.321], [-27.557, 10.035, 19.556], [-26.535, 7.545, 18.418], [-30.544, 10.228, 19.475], [-29.503, 7.516, 19.034], [-18.413, 11.67, 21.934], [-17.429, 8.722, 22.048], [-16.467, 14.017, 21.96], [-21.278, 12.145, 21.968], [-20.29, 9.19, 22.041], [-19.311, 14.52, 21.898], [-24.13, 12.605, 21.827], [-23.11, 9.766, 21.95], [-22.224, 6.898, 21.882], [-26.967, 13.152, 21.836], [-25.997, 10.283, 22.094], [-25.092, 7.38, 21.974], [-29.877, 13.632, 22.001], [-28.925, 10.768, 22.13], [-27.926, 7.849, 21.902], [-15.532, 11.198, 22.048], [-30.813, 8.309, 22.008], [-17.08, 10.625, 24.743], [-16.12, 7.752, 24.743], [-15.161, 13.019, 24.743], [-19.959, 11.104, 24.743], [-18.999, 8.231, 24.743], [-18.04, 13.498, 24.743], [-22.838, 11.583, 24.743], [-21.878, 8.71, 24.743], [-20.918, 13.977, 24.743], [-25.716, 12.062, 24.743], [-24.757, 9.189, 24.743], [-23.797, 14.455, 24.743], [-28.595, 12.54, 24.743], [-27.635, 9.668, 24.743], [-26.676, 6.795, 24.743], [-30.514, 10.146, 24.743], [-29.554, 7.274, 24.743], [-18.36, 11.742, 27.528], [-17.4, 8.87, 27.528], [-16.44, 14.136, 27.528], [-21.238, 12.221, 27.528], [-20.279, 9.348, 27.528], [-19.319, 14.615, 27.528], [-24.117, 12.7, 27.528], [-23.157, 9.827, 27.528], [-22.198, 6.954, 27.528], [-26.996, 13.179, 27.528], [-26.036, 10.306, 27.528], [-25.076, 7.433, 27.528], [-29.874, 13.657, 27.528], [-28.915, 10.785, 27.528], [-27.955, 7.912, 27.528], [-15.481, 11.264, 27.528], [-30.834, 8.391, 27.528]]}, "structure_relaxed_by_DFT": {"cell_angstrom": [[0.0, 8.139, 0.0], [-16.313, 0.0, 0.0], [0.0, 0.0, 33.028]], "elements": ["O", "O", "O", "O", "O", "O", "O", "O", "Hf", "Hf", "Hf", "Hf", "Hf", "Hf", "Hf", "Hf", "O", "O", "O", "O", "O", "O", "O", "O", "Sr", "Sr", "Sr", "Sr", "O", "O", "O", "O", "O", "O", "O", "O", "Sr", "Sr", "Sr", "Sr", "O", "O", "O", "O", "O", "O", "O", "O", "Hf", "Hf", "Hf", "Hf", "Hf", "Hf", "Hf", "Hf", "O", "O", "O", "O", "O", "O", "O", "O", "Sr", "Sr", "Sr", "Sr", "O", "O", "O", "O", "O", "O", "O", "O", "Sr", "Sr", "Sr", "Sr", "O", "O", "O", "O", "O", "O", "O", "O", "Hf", "Hf", "Hf", "Hf", "Hf", "Hf", "Hf", "Hf", "O", "O", "O", "O", "O", "O", "O", "O", "Sr", "Sr", "Sr", "Sr", "O", "O", "O", "O", "O", "O", "O", "O", "Sr", "Sr", "Sr", "Sr", "Cd", "Cd", "Cd", "Cd", "Cd", "Cd", "Cd", "Cd", "Cd", "Cd", "Cd", "Cd", "Cd", "Cd", "Cd", "Cd", "Cd", "Cd", "Cd", "Cd", "Cd", "Cd", "Cd", "Cd", "Cd", "Cd", "Cd", "Cd", "Cd", "Cd", "Cd", "Cd", "Cd", "Cd", "Cd", "Cd", "Cd", "Cd", "Cd", "Cd", "Cd", "Cd", "Cd", "Cd", "Cd", "Cd", "Cd", "Cd", "Cd", "Cd", "Cd", "Cd", "Cd", "Cd", "Cd", "Cd", "Cd", "Cd", "Cd", "Cd", "Cd", "Cd", "Cd", "Cd", "Cd", "Cd", "Cd", "Cd"], "positions_angstrom": [[-6.122, 2.038, 5.5], [-14.279, 2.038, 5.5], [-4.033, 4.129, 5.71], [-12.189, 4.129, 5.71], [-4.033, 8.087, 5.711], [-12.189, 8.087, 5.711], [-1.865, 6.107, 5.634], [-10.022, 6.107, 5.634], [-6.05, 0.064, 5.914], [-14.206, 0.064, 5.914], [-2.015, 8.111, 5.94], [-10.172, 8.111, 5.94], [-2.015, 4.103, 5.939], [-10.172, 4.103, 5.939], [-6.05, 4.012, 5.914], [-14.206, 4.012, 5.914], [-2.011, 2.037, 6.118], [-10.167, 2.037, 6.118], [-8.111, 0.047, 6.132], [-16.268, 0.047, 6.132], [-8.111, 4.029, 6.132], [-16.268, 4.029, 6.132], [-6.13, 6.108, 6.062], [-14.287, 6.108, 6.062], [-4.105, 6.106, 7.646], [-12.262, 6.106, 7.646], [-16.299, 6.106, 7.68], [-8.143, 6.106, 7.68], [-5.843, 3.756, 7.849], [-13.999, 3.756, 7.849], [-5.844, 0.319, 7.849], [-14.0, 0.319, 7.849], [-2.254, 7.852, 7.866], [-10.41, 7.852, 7.866], [-2.255, 4.36, 7.866], [-10.411, 4.36, 7.866], [-8.049, 2.038, 7.774], [-16.205, 2.038, 7.774], [-3.907, 2.037, 7.86], [-12.064, 2.037, 7.86], [-1.764, 2.035, 9.518], [-9.921, 2.035, 9.518], [-8.105, 4.385, 9.659], [-16.262, 4.385, 9.659], [-8.106, 7.824, 9.66], [-16.262, 7.824, 9.66], [-5.722, 6.105, 9.631], [-13.878, 6.105, 9.631], [-1.977, 0.008, 9.923], [-10.134, 0.008, 9.923], [-6.075, 0.005, 9.916], [-14.231, 0.005, 9.916], [-6.074, 4.066, 9.916], [-14.231, 4.066, 9.916], [-1.978, 4.063, 9.923], [-10.134, 4.063, 9.923], [-6.416, 2.035, 10.115], [-14.573, 2.035, 10.115], [-4.029, 0.302, 10.154], [-12.185, 0.302, 10.154], [-4.029, 3.768, 10.154], [-12.185, 3.768, 10.154], [-2.215, 6.104, 10.237], [-10.372, 6.104, 10.237], [-0.02, 6.109, 11.785], [-8.173, 6.107, 11.781], [-4.131, 6.097, 11.84], [-12.323, 6.095, 11.816], [-1.74, 3.792, 11.964], [-9.912, 3.723, 11.938], [-1.734, 0.323, 11.955], [-9.895, 0.307, 11.95], [-6.302, 7.847, 11.947], [-14.47, 7.83, 11.936], [-6.27, 4.386, 11.944], [-14.46, 4.377, 11.937], [-3.884, 2.04, 11.99], [-12.065, 2.03, 11.982], [-8.025, 2.021, 12.035], [-16.156, 2.042, 12.066], [-5.77, 2.038, 13.685], [-13.98, 2.026, 13.606], [-4.016, 4.392, 13.841], [-12.152, 4.413, 13.752], [-4.013, 7.804, 13.747], [-12.164, 7.772, 13.734], [-1.599, 6.128, 13.764], [-9.745, 6.082, 13.736], [-6.043, 8.14, 14.005], [-14.192, 8.132, 14.02], [-6.067, 4.084, 14.0], [-14.194, 4.064, 14.022], [-1.979, 0.038, 14.028], [-10.158, -0.03, 14.004], [-1.948, 4.089, 14.039], [-10.14, 4.052, 13.994], [-2.365, 2.061, 14.184], [-10.48, 2.008, 14.255], [-8.09, 0.289, 14.201], [-16.249, 0.317, 14.293], [-8.088, 3.714, 14.105], [-16.238, 3.736, 14.272], [-6.299, 6.108, 14.345], [-14.47, 6.098, 14.358], [-4.086, 6.139, 15.81], [-12.259, 6.044, 15.85], [-0.13, 6.194, 15.854], [-8.28, 6.108, 15.816], [-5.995, 3.739, 16.047], [-13.893, 3.707, 15.981], [-5.823, 0.337, 16.036], [-13.924, 0.334, 15.99], [-2.244, 7.864, 16.046], [-10.294, 7.748, 16.037], [-2.15, 4.479, 16.058], [-10.161, 4.332, 16.036], [-7.981, 2.033, 15.901], [-15.813, 2.045, 16.095], [-4.066, 2.126, 15.931], [-12.144, 2.001, 16.113], [-17.221, 10.368, 19.356], [-16.102, 7.631, 19.303], [-15.402, 12.924, 19.175], [-20.213, 10.737, 19.374], [-18.859, 7.961, 18.374], [-18.325, 12.868, 18.362], [-22.759, 11.916, 18.373], [-22.012, 8.503, 18.384], [-20.871, 13.994, 19.31], [-25.988, 12.407, 18.376], [-24.614, 9.637, 19.298], [-23.946, 14.527, 19.264], [-28.741, 12.697, 19.237], [-27.553, 9.989, 19.431], [-26.561, 7.462, 18.381], [-30.52, 10.168, 19.395], [-29.476, 7.41, 19.082], [-18.411, 11.654, 21.844], [-17.462, 8.731, 21.903], [-16.484, 14.042, 21.865], [-21.286, 12.148, 21.875], [-20.312, 9.206, 21.908], [-19.332, 14.514, 21.832], [-24.134, 12.635, 21.808], [-23.13, 9.782, 21.863], [-22.232, 6.903, 21.833], [-26.978, 13.148, 21.756], [-26.006, 10.296, 21.946], [-25.107, 7.383, 21.874], [-29.887, 13.627, 21.884], [-28.923, 10.768, 21.987], [-27.946, 7.862, 21.849], [-15.53, 11.2, 21.934], [-30.842, 8.321, 21.908], [-17.09, 10.622, 24.515], [-16.13, 7.749, 24.515], [-15.171, 13.016, 24.515], [-19.968, 11.101, 24.515], [-19.009, 8.228, 24.515], [-18.049, 13.494, 24.515], [-22.847, 11.579, 24.515], [-21.888, 8.707, 24.515], [-20.928, 13.973, 24.515], [-25.726, 12.058, 24.515], [-24.766, 9.186, 24.515], [-23.807, 14.452, 24.515], [-28.604, 12.537, 24.515], [-27.645, 9.664, 24.515], [-26.685, 6.792, 24.515], [-30.524, 10.143, 24.515], [-29.564, 7.27, 24.515], [-18.369, 11.739, 27.301], [-17.41, 8.866, 27.301], [-16.45, 14.133, 27.301], [-21.248, 12.218, 27.301], [-20.288, 9.345, 27.301], [-19.329, 14.612, 27.301], [-24.126, 12.696, 27.301], [-23.167, 9.824, 27.301], [-22.207, 6.951, 27.301], [-27.005, 13.175, 27.301], [-26.046, 10.303, 27.301], [-25.086, 7.43, 27.301], [-29.884, 13.654, 27.301], [-28.924, 10.781, 27.301], [-27.965, 7.909, 27.301], [-15.49, 11.26, 27.301], [-30.844, 8.388, 27.301]]}, "run_times": ["search of a film's placings with PET-MAD (188 atoms): 243 s on 16 vCPUs (AMD EPYC).", "r²SCAN+rVV10 relaxation of a slab, 5 runs (68 to 188 atoms): 137 to 1,717 s each on 16 vCPUs (AMD EPYC, Intel Xeon).", "r²SCAN+rVV10 levels of a slab (188 atoms): 380 s on 16 vCPUs (AMD EPYC)."]}